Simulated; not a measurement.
{"fragment": "HCl", "formula": "HCl", "covered_by": "Cl*, 8 in the cell, or 5.2 a nm²", "face": "NbSi₂(10-12)", "about": "Part of a network of reactions for the thermal atomic layer deposition of NbSi2 on itself. The slab was cut from the crystal at rev-vdW-DF2's lattice (a = 4.810, c = 6.607 Å), and is 7.6 Å thick, with its lowest 52% of atoms held and Si outermost. In rev-vdW-DF2 it had the lowest surface energy, by only 1 to 3%, of 24 endings of 6 low-index faces that aren't polar, each in its smallest cell, at chemical potentials midway between those of the film's equilibria with its two neighbouring solids. In rev-vdW-DF2's tests of this slab with Cl, CO and an adatom, a finer k-mesh than the energies' moved an energy of adsorption by up to 0.006 eV (0.5%), a wider cell (where the site was the same) by 0.01 eV (1.0%), and more held layers by 0.03 eV (2.5%), where the percentages are of those energies' mean size.", "method": "Plane-wave PAW DFT in our DFT code. rev-vdW-DF2 made the structures and vibrations, from starts that learned potentials proposed, and r²SCAN+rVV10, optB88-vdW and RPBE are single points on those structures. optB88-vdW is close kin to rev-vdW-DF2, so their agreement shows little. RPBE has no dispersion, so it binds large fragments too weakly, to the slab and to each other. A star marks what is adsorbed. Energies are electronic, with no zero-point energy unless they say so. PET-MAD ran with D3 dispersion. The slab is Nb27Si60, with its lowest 45 atoms held, in a cell of 1.53 nm² by 25 Å, with a dipole correction. Its k-mesh is 2×2 shifted for structures and 3×3 shifted for energies, which are extrapolated from a Gaussian smearing of 0.2 eV. Each energy had a search for lower electronic states. rev-vdW-DF2's also tested for a magnet, and the other methods have spin only where it found one. In a bond or a structure the slab's atoms are marked (s) and the layer's (l), and z is from the slab's highest atom under the layer alone. Atoms count as bonded within 1.22 times the sum of their covalent radii plus 0.1 Å, and hollows of different stacking aren't told apart. Wavenumbers are with the slab held still, so by the reduced mass the stretch of a bond to one of its atoms is too low, by up to about half where that atom is much the lighter. The layer is held still too, so the stretch of a heavy atom's bond to one of its light atoms can be several times too low. The layer's copies are spectators, and whatever the equation names is added to them. Every structure has that same count, which stay whole on the slab but are arranged anew, and its energy is taken against the layer alone, as its own search arranged it, which needn't be the lowest way. What is added can squeeze the spectators into the rest of a small cell, which can cost more than on a wide face at this coverage. Only a metal atom that is added, bare or in a complex, may bond to spectators, and not if one of its ligands is their like. Any other bond to one counts as another species, and so as another step. Whether such a layer would form, or last at a process's temperature, isn't tested here.", "the_layer_alone_in_rev-vdW-DF2": {"copies_by_their_bonds": {"Cl to 1 Nb and 1 Si": 6, "Cl to 1 Si": 2}}, "known_errors": ["Against 9 binding energies of H, O and small molecules on Ru, Rh and Ir, derived from measurements, the mean absolute error was 0.33 eV (29% of the mean size) in rev-vdW-DF2, 0.49 (43%) in r²SCAN+rVV10, 0.33 (29%) in optB88-vdW and 0.29 (25%) in RPBE. In rev-vdW-DF2, all of them were too strong. RPBE's error is mostly that of NH₃ and two alkanes, which it binds too weakly or not at all. In rev-vdW-DF2, 7 differences between them of over 0.2 eV (0.61 on average) were 25% off, and 100% had the right sign. So rev-vdW-DF2 missed our pass mark (0.2 eV and 25%, with differences under 50% off and 85% right in sign). Trends between faces are barely tested. No measured case had a halogen, a precursor or a large ligand, or was on Mo or a compound.", "That check is of clean faces. Among spectators only two values were checked, water's binding among O on Ru and CO's barrier to burning among O on Rh (with 0.44 of a layer, against the measured 0.5), and the mean absolute error was 0.18 eV (20% of the mean size) in rev-vdW-DF2, 0.33 (37%) in r²SCAN+rVV10, 0.18 (21%) in optB88-vdW and 0.27 (30%) in RPBE. These are too few for a pass.", "A lower arrangement may exist. A fragment that is no step's reactant has seldom had such a start.", "Of 161 random states and tops on covered faces, a search twice as long from another seed found one lower by over 0.1 eV for 29 (18%), by 1.12 eV at most, and only a higher one for 25. It found one for 1 of the 2 that had none.", "In 14 random cases with no spin in the narrower cells, VASP's r²SCAN+rVV10 gave the saddles' heights over their two ends within 0.008 eV of this program's on average (1.0% of their mean size), and 0.04 eV at worst."], "search": "The learned potential PET-MAD relaxed 118 starts, and then 64 changes to the lowest. Some were set aside, as it broke up (13 starts). Another learned potential relaxed the lowest again. DFT relaxed 5 of the proposed structures.", "reaction": "HCl(g) → HCl*", "its_energy_eV": {"covered": {"rev-vdW-DF2": -0.34, "r²SCAN+rVV10": -0.33, "optB88-vdW": -0.38, "RPBE": 0.0, "range": "0.38 eV, 145% of their mean size (0.05 eV without RPBE)", "signs": "too near zero to tell"}, "clean": {"rev-vdW-DF2": -0.23, "r²SCAN+rVV10": -0.23, "optB88-vdW": -0.27, "RPBE": 0.02}}, "rise_from_the_clean_face_eV": {"rev-vdW-DF2": -0.1, "r²SCAN+rVV10": -0.11, "optB88-vdW": -0.11, "RPBE": -0.02, "range": "0.09 eV, of values near zero (0.01 eV without RPBE)", "signs": "too near zero to tell"}, "in_rev-vdW-DF2": {"bonded": "no bond to the slab", "bonded_on_the_clean_face": "no bond to the slab", "bonds_to_the_slab_Å": "none, and the nearest contact is 3.31 Å", "own_bonds_Å": {"Cl1–H2": 1.31}, "bader_charge_e": -0.02, "bader_charges_e": {"Cl1": -0.33, "H2": 0.32}, "work_function_eV": {"the_layer_alone": 5.1, "with_it": 5.15}, "wavenumbers_cm-1": "26 62 73 340 425 2540", "to_the_nearest_spectators_Å": ["H2–Cl(l) 2.26", "Cl1–Cl(l) 4.11", "Cl1–Cl(l) 4.17"], "structure_Å": "Cl1 0.00 0.00 2.78; H2 -0.91 -0.91 2.54; Cl(l) -2.43 -2.52 2.06; Cl(l) -2.76 2.73 1.41; Cl(l) 1.81 -3.31 1.02"}, "run_times": ["a search for a fragment's layers with the learned potential PET-MAD (107 atoms): 3,596 s on 16 vCPUs (AMD EPYC).", "anneals by molecular dynamics, and relaxations with a learned potential, and not DFT (95 atoms): 55 s on one shared H100.", "relaxations with a learned potential, and not DFT, 2 runs (95 to 97 atoms): 1 to 3 s each on one shared H100.", "rev-vdW-DF2 relaxation of a slab in our DFT code, 9 runs (95 to 97 atoms): 61 to 256 s each on 16 vCPUs (AMD EPYC, Intel Xeon).", "rev-vdW-DF2 single point on a slab in our DFT code, with a search for lower electronic states, 4 runs (95 to 97 atoms): 81 to 349 s each on 16 vCPUs (AMD EPYC, Intel Xeon).", "a search for a fragment's poses with the learned potential PET-MAD (89 atoms): 146 s on 16 vCPUs (AMD EPYC).", "a search for a fragment's poses among spectators with the learned potential PET-MAD (97 atoms): 457 s on 16 vCPUs (AMD EPYC).", "r²SCAN+rVV10 single point on a slab in our DFT code, with a search for lower electronic states, 2 runs (95 to 97 atoms): 136 to 307 s each on 16 vCPUs (AMD EPYC, Intel Xeon).", "optB88-vdW single point on a slab in our DFT code, with a search for lower electronic states, 2 runs (95 to 97 atoms): 60 to 67 s each on 16 vCPUs (AMD EPYC).", "RPBE single point on a slab in our DFT code, with a search for lower electronic states, 2 runs (95 to 97 atoms): 38 to 66 s each on 16 vCPUs (AMD EPYC, Intel Xeon).", "rev-vdW-DF2 force constants of an adsorbate by finite differences in our DFT code (97 atoms): 314 s on 16 vCPUs (Intel Xeon)."]}